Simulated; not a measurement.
{"formula": "Fe2Co3Ni", "space_group": "Cmmm", "property": "magnetic ground state among collinear orders", "method": {"name": "r²SCAN", "program": "dft", "known_error": "On metals of V to Ni other than oxides and halides in our tests, it told rightly whether a magnet has a net moment or is an antiferromagnet in 82 of 96, made strong magnets' net moments 14% too large on average, and gave moments to 13 of 22 that have no magnetic order. Its competing phases and elements may have used any of our builds. Put on one zero, their energies agreed within 0.13 meV per atom in nine of ten, but about one magnetic run in fifty ended in another state."}, "notes": ["The moments are spins alone, and a site's is that within a sphere whose radius is about 0.4 of its atom's shortest bond.", "A label such as Co1 counts that element's sites, in the structure's order.", "Moments that are too large can reverse the polarisation's sign, as they do in iron.", "r²SCAN puts the magnetic metals Cr, Fe and Co too low in energy beside many of their compounds, so one that has been made can seem unstable, most of all where that element is among its competing phases.", "In our tests r²SCAN made most magnetic metals' net moments too large, a few by over half. A weak moment can be several times too large, and even a large one may not be real."], "caution": "Some of these results are doubtful; see the notes after them.", "values": {"magnetic_order": "ferromagnetic", "kind_of_order_is_decided_in_this_method": true, "net_moment_μB_per_formula_unit": 11.92, "magnetisation_T": 2.07, "site_moments_μB": {"Fe": 3.0, "Co1": 1.96, "Co2": 1.93, "Ni": 0.8}, "spin_polarisation_at_fermi_level_percent": -55, "list_of_orders": [{"order": "parallel spins", "energy_meV_per_magnetic_atom": 0}, {"order": "spins opposed in half of the Co1–Fe pairs at 2.43 Å, none of the Co2–Fe pairs at 2.44 Å, none at 2.45 Å and all of the Co2–Co2 pairs at 3.97 Å", "energy_meV_per_magnetic_atom": 118}, {"order": "spins opposed in all of the Co1–Fe pairs at 2.43 Å, none of the Co2–Fe pairs at 2.44 Å, none at 2.45 Å and none of the Co2–Co2 pairs at 3.97 Å", "energy_meV_per_magnetic_atom": 162}]}, "structure": {"cell": {"a": 3.944, "b": 11.851, "c": 2.869}, "sites": [["Fe", "4i", 0, 0.335, 0], ["Co", "2c", 0.5, 0, 0.5], ["Co", "4j", 0, 0.1671, 0.5], ["Ni", "2a", 0, 0, 0]], "relaxed_in": "r²SCAN", "starting_structure": "a calculated one from the Alexandria database"}, "ground_state": {"method": "r²SCAN", "program": "dft", "energy_above_hull_meV_per_atom": 55}, "notes_on_the_results": {"notes": ["By their coarse meshes of k-points, the list's energies can be several meV off.", "The polarisation is averaged over about 0.1 eV, and is negative since it favours the minority spin.", "This is the lowest state found from 30 collinear starts. The list's distances and energies, per Fe or Co or Ni atom, are from rougher runs with fewer k-points, on the structure relaxed from parallel spins. With the two compared states relaxed and with the full k-points, the best other state lies 110 meV per Fe or Co or Ni atom higher. The list leaves out further states, from +184 up."]}}